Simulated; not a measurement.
{"formula": "LaAlO3", "space_group": "R-3c", "property": "a calculation that gave no result", "of": {"calculation": "a search for hops corrected by DFT", "settings": {"ion": "La", "by": "interstitial", "directions": 1}}, "method": {"name": "a search for hops corrected by DFT, for the crystal as relaxed in r²SCAN", "program": "UPET 0.3.1, and the DFT code"}, "notes": ["The remaining notes are on the crystal's structure and ground state.", "The gap in r²SCAN is typically 20 to 30% too narrow, by our tests."], "structure": {"cell": {"a": 5.368, "c": 13.11}, "sites": [["La", "6a", 0, 0, 0.25], ["Al", "6b", 0, 0, 0], ["O", "18e", 0.4704, 0, 0.25]], "relaxed_in": "r²SCAN", "starting_structure": "a measured one from the Crystallography Open Database"}, "ground_state": {"method": "r²SCAN", "program": "dft", "energy_above_hull_meV_per_atom": 0, "magnetic_order": "none"}, "notes_on_the_results": {"notes": ["No barrier is given for interstitial La, since DFT didn't settle the saddle in 10 steps from the learned potential's structure. The search ran in the learned potential PET-MAD, in a supercell of 80 atoms that repeats every 10.7 Å, with the crystal's lattice held. The interstitial is made by adding La³⁺, against a uniform background charge. A real interstitial may take a lower charge than that. As the potential relaxes it, without DFT, the interstitial is a pair of La atoms 2.49 Å apart that share one La site. Energies are counted from the interstitial's lowest form, and the potential's values, with the same correction for the cell's size, are in brackets. Those, and the lengths of the hops, come from structures that the potential relaxed and DFT didn't. The hop calculated in r²SCAN is one in which 3 atoms move together, by 1.30, 1.24 and 1.24 Å, with its saddle at 0.69 eV (0.81). DFT's steps broke off before they had settled the saddle at 0.69 eV, so that energy is only the last step's, and is no result. The potential's own energies, on structures that it relaxed and DFT didn't, give 0.81 eV. Taken as they stand, DFT's give a path along ⟨2 −2 1⟩ at 0.69 eV, which includes −0.02 eV for the cell's size, from structures that the potential relaxed and DFT didn't. That figure comes from a run that broke down, so it is no result. In the supercell the potential has 0.83 eV for the saddle that limits its own easiest path, and on the same structures, with no atom moved, a second potential, PET-OMat, has 0.67 eV."]}, "run_times": {"this_calculation": ["The learned potential PET-MAD, relaxations and nudged elastic bands for an interstitial's hops (81 atoms, at least 2 paths, minima and saddles relaxed again with 321 atoms): 8.7 min on 16 vCPUs (AMD EPYC).", "The learned potential PET-MAD, finite-difference Hessian to precondition DFT's steps, 2 runs (81 atoms): 71 to 77 s each on 4 vCPUs (Intel Xeon).", "r²SCAN single point, 14 runs (81 atoms, 1 k-point, charged cell): 26 to 39 s each on 4 vCPUs (Intel Xeon), summing to 8.0 min.", "Together these used 3.0 vCPU-hours."]}}